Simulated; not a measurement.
{"formula": "Gd2Ti2O7", "space_group": "C2/m", "property": "surface energy and band edges", "of": {"face": "(1 1 1)", "termination": "O, with GdO at 0.56 Å beneath it as cut"}, "method": {"name": "r²SCAN on a slab, with HSE06 for the band edges that are marked so", "program": "dft", "known_error": "Magnets with a gap are untested, and on ten faces of other crystals ionisation energies were on average 0.8 eV too low in r²SCAN and 0.4 eV off in HSE06, and up to 1.7 and 1.1 too low."}, "notes": ["The slab was started in the crystal's magnetic order, and no other was tried at the face.", "The band edges are the crystal's own, and leave out the face's states in the gap.", "The moments are sizes, for each element's outermost atoms, however deep those lie. Each is within a sphere whose radius is about 0.4 of its atom's shortest bond, so a change in that bond at the face changes the value by that alone.", "The cut breaks 4.2 Gd–O (2.26 Å) and 4.2 Ti–O (1.84 Å) bonds per nm², for the two new faces together.", "The slab's atoms weren't shaken in DFT, so any distortion that orders the orbitals at the face may have been missed. In our tests with a U on six faces whose ions have a choice of orbitals, shaking lowered two surface energies, by 12 and 23%.", "The slab is bare and stoichiometric. A learned potential (PET-OMat, with Tb for Gd) chose its cut and starting positions, from which r²SCAN relaxed it, with its middle held. A reconstruction may have been missed.", "The remaining notes are on the crystal's structure and ground state.", "In a wide-gap oxide of Ti, V, Nb, Ta, Mo or W, the gap in r²SCAN is typically 0 to 15% below the measured edge of absorption, by our tests.", "r²SCAN can choose the wrong magnetic order, or give one to a crystal that really has none."], "caution": "Some of these results are doubtful; see the notes after them.", "values": {"surface_energy_J_per_m2": 1.0, "ionisation_energy_eV": 6.42, "electron_affinity_eV": 2.09, "ionisation_energy_hse06_eV": 7.14, "electron_affinity_hse06_eV": 1.5, "gap_at_face_eV": 4.17, "filled_surface_states_above_valence_top_eV": 0.17, "tensile_surface_stress_averaged_over_directions_N_per_m": 0.1, "outer_atoms_move_out_from_slab_middle_A": {"O": -0.11}, "moment_within_spheres_of_topmost_atoms_μB": {"Gd": 6.82}, "their_moment_within_spheres_in_the_crystal_μB": {"Gd": 6.85}}, "structure": {"cell": {"a": 6.938, "b": 9.421, "c": 5.216, "beta": 101.39}, "sites": [["Gd", "4g", 0, 0.3078, 0], ["Ti", "4i", 0.2406, 0, 0.4067], ["O", "2c", 0, 0, 0.5], ["O", "4i", 0.4159, 0, 0.7219], ["O", "8j", 0.2366, 0.1607, 0.2117]], "relaxed_in": "r²SCAN", "starting_structure": "a calculated one from the Alexandria database", "slab": {"atoms": 55, "thickness_A": 17.4, "surface_cell": {"a": 5.85, "b": 8.28, "gamma": 82.2}}}, "ground_state": {"method": "r²SCAN", "program": "dft", "energy_above_hull_meV_per_atom": 44, "magnetic_order": "antiferromagnetic"}, "notes_on_the_results": {"notes": ["Relaxing forms new Ti–O bonds of 1.89 Å in place of severed ones.", "The surface stress isn't converged with thickness: a thinner slab gives 0.7 N/m.", "The remaining notes are on the crystal's structure and ground state.", "The crystal lies 44 meV per atom above another structure of this formula, one from the Materials Project in space group Fd-3m."]}, "run_times": {"this_property": ["The learned potential PET-OMat, first guess at the structure, which DFT may not use (11 atoms): 11 s on 4 vCPUs (AMD EPYC).", "The learned potential PET-OMat, screening and relaxations of candidate slabs, 4 runs (at most 96 atoms): from 53 s (1 face) to 9.5 min (14 faces) on 16 vCPUs (AMD EPYC), summing to 13 min.", "r²SCAN relaxation in a fixed cell, 6 runs (spin-polarised, cell with vacuum): from 33 s (22 atoms, 12 k-points, 7 steps) to 73 s (55 atoms, 6 k-points, 9 steps) on 16 vCPUs (AMD EPYC), summing to 5.2 min.", "r²SCAN single point, 8 runs (spin-polarised, cell with vacuum): from 13 s (22 atoms, 9 k-points) to 67 s (55 atoms, 12 k-points) on 16 vCPUs (AMD EPYC), summing to 4.8 min.", "r²SCAN single point, 4 runs (spin-polarised): from 24 s (11 atoms, 72 k-points) to 43 s (33 atoms, 6 k-points, cell with vacuum) on 4 vCPUs (AMD EPYC), summing to 2.1 min.", "r²SCAN single point with band energies, 3 runs (spin-polarised, cell with vacuum): from 1.7 min (33 atoms, 16 k-points, bands at 38 k-points) to 2.8 min (55 atoms, 12 k-points, bands at 29 k-points) on 16 vCPUs (AMD EPYC), summing to 6.3 min.", "r²SCAN single point with band energies, 2 runs (11 atoms, bands at 1 k-point, spin-polarised): 13 s (36 k-points) and 14 s (48 k-points) on 4 vCPUs (AMD EPYC).", "HSE06 single point with band energies (11 atoms, 36 k-points, bands at 8 k-points, spin-polarised): 31 s on 16 vCPUs (AMD EPYC).", "HSE06 single point, 3 runs (spin-polarised, cell with vacuum): from 67 s (22 atoms, 9 k-points) to 2.2 min (33 atoms, 6 k-points) on 16 vCPUs (AMD EPYC), summing to 4.7 min.", "Together these used 9.3 vCPU-hours.", "These runs were for 3 cuts of its faces together."]}}